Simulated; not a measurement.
{"formula": "SrMgAl4", "space_group": "P6/mmm", "property": "orbital make-up of the electronic states", "method": {"name": "r²SCAN, with Löwdin's projections of the states", "program": "our DFT code", "known_error": "In our tests on 61 crystals, our DFT code and VASP agreed within 0.05 eV on a centre and 1 point on a share nine times in ten, but another choice of orbitals often changes a share by 10 to 60% of itself, and typically moves a centre by 0.1 eV, or by 0.3 for an early metal's d and 0.7 for a metal's p."}, "notes": ["Our DFT code projects the states on free atoms' orbitals, made orthogonal by Löwdin's method, and our own script averages over energy, so counts and shares are approximate.", "A shell's centre is the mean energy of the middle 80% of its filled states, over all its element's atoms, and its marks are the means around their 10% and 90% points. Its count includes its share of the bonds, so a formally empty shell has one too.", "Energies are from the Fermi level, and states are counted down to −17 eV. A shell may have gaps between its marks, so its centre is a mean and needn't be a level. Weight in a distant band can pull a mark far out, and the centre too.", "Densities of states are of both spins, and are converged to about 5%, except beside narrow peaks and in dips. Those at the Fermi level are averaged over about 0.1 eV, so beside a steep edge they take in its tail.", "The rest of the states lies in shells that aren't named, such as most elements' outer s, or in no orbital, as between the atoms. Most metals' empty p shells aren't projected on, so their neighbours' counts and shares take in part of that weight.", "The empty d shell of Sr is projected on for the shares, and not for the counts.", "The d shell of Sr is wide enough to take in part of the neighbours' states, so its weight at the Fermi level can be too high."], "structure": {"cell": {"a": 4.62, "c": 7.286}, "sites": [["Sr", "1a", 0, 0, 0], ["Mg", "1b", 0, 0, 0.5], ["Al", "4h", "1/3", "2/3", 0.303]], "relaxed_in": "r²SCAN", "starting_structure": "a calculated one from the Alexandria database"}, "values": {"filled_shells": {"Al 3p": {"electrons_per_atom": 2.5, "centre_eV": -2.81, "lower_mark_eV": -6.5, "upper_mark_eV": -0.5}}, "states_at_the_fermi_level_per_eV_per_atom": 0.48, "mean_states_per_eV_per_atom_in_ranges_from_the_fermi_level": {"−1.5 to 0 eV": 0.44, "−0.3 to 0 eV": 0.5, "0 to 0.3 eV": 0.47, "0 to 1.5 eV": 0.38}, "shares_at_the_fermi_level_percent": {"Al 3p": 57, "Sr 4d": 22, "the rest": 21}, "states_at_the_fermi_level_per_eV_per_atom_of_its_element": {"Sr 4d": 0.63, "Al 3p": 0.41}}, "ground_state": {"method": "r²SCAN", "program": "our DFT code", "energy_above_hull_meV_per_atom": 60, "magnetic_order": "none"}, "notes_on_the_results": {"notes": ["Within 1.5 eV of the Fermi level the density of states, per eV and atom and averaged over about 0.1 eV, is highest (0.52) at −0.05 eV. Within 1.5 eV of the Fermi level it is lowest (0.27) at +0.80 eV."]}, "run_times": {"this_property": ["Our DFT code, r²SCAN single point with density of states, 2 runs (6 atoms, 405 k-points, 2,304-point k-mesh for the density of states): 12 to 13 s each on 4 vCPUs (AMD EPYC).", "Of these, the runs added for the analysis of the shells (methods run: r²SCAN) used 52 vCPU-seconds.", "Of these, the runs added for the analysis of the Fermi level (methods run: r²SCAN) used 48 vCPU-seconds.", "A calculation may also rest on runs that weren't added for it."]}}